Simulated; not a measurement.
{"formula": "Na2SmYTe4", "space_group": "P2/m", "property": "relaxed structure and formation energy", "method": {"name": "r²SCAN+rVV10", "program": "our DFT code"}, "notes": ["A learned potential took the relaxation's first steps, and DFT finished it. No distortion of lower symmetry was looked for, except any that an order of spins or orbitals brings, so the crystal may be unstable against one.", "The values with spin–orbit coupling rest on a further run, with no atom moved. All the others leave it out. In our tests on six compounds, our DFT code and VASP differed by 0.01 eV per atom on average in the coupling's effect on the formation energy.", "The hull is built from a list of measured and predicted phases of these elements, in the same method. Most of those were relaxed by a learned potential and then loosely by DFT, which in a few left the potential's cell as it was.", "A label such as Na1 counts that element's sites, in the structure's order.", "The formation energy is relative to bcc Na, rhombohedral Sm, hcp Y (ferromagnetic in r²SCAN+rVV10, unlike the real metal; the moments lower that metal by about 40 meV per Y atom) and trigonal Te.", "Our list of phases has no other structure of this formula, so none was compared.", "Sm is calculated as trivalent, with its 4f electrons held in the core, so their moment and levels are left out. Its PAW file is pslibrary's, regenerated with an added f projector that was set by agreement with VASP.", "Holding 4f in the core leaves false steps in formation energy from one lanthanide to the next. The energy above the hull mostly cancels these steps. A frozen 4f shell overstates the lanthanides' contraction. In our r²SCAN tests against measured cells, insulators' volumes were typically 2% too large with Pr or Nd and 1 to 2% too small with Dy to Tm, against 0.5% too large with Y, La or Lu. Sm's empty 4f level may really lie below the conduction band, and narrow the gap.", "The gap in r²SCAN+rVV10 is typically 20 to 30% too narrow, by our tests.", "With spin–orbit coupling a gap in r²SCAN+rVV10 is usually too narrow, so it needn't be nearer the real one than the gap without.", "Its values with spin–orbit coupling are our DFT code's without it, plus the changes that VASP finds in r²SCAN, since our DFT code can't add it with our PAW files that hold 4f electrons in the core."], "values": {"formation_energy_eV_per_atom": -1.578, "energy_above_hull_meV_per_atom": 1, "band_gap_eV": 1.41, "gap_is_direct": true, "least_direct_gap_eV": 1.41, "density_g_per_cm3": 5.23, "volume_Å3_per_atom": 31.58, "magnetic_order_without_4f_moments": "none", "formation_energy_with_spin_orbit_eV_per_atom": -1.564, "band_gap_with_spin_orbit_eV": 1.11, "least_direct_gap_with_spin_orbit_eV": 1.11, "dimensions_of_bonding": 3, "is_polar": false, "nearest_neighbours_Å": {"Y–Te": 3.09, "Sm–Te": 3.13, "Na–Te": 3.2}, "neighbours": {"Na1": "6 Te at 3.23 Å [NaTe₆ octahedron, angles 87 to 93°]", "Na2": "6 Te at 3.20 Å [NaTe₆ octahedron, angles 86 to 94°]", "Sm": "6 Te at 3.13 Å [SmTe₆ octahedron]", "Y": "6 Te at 3.09 Å [YTe₆ octahedron]", "Te1": "1 Y at 3.09 Å, 2 Sm at 3.13 Å and 3 Na (2 at 3.20 and 1 at 3.23 Å)", "Te2": "2 Y at 3.09 Å, 1 Sm at 3.13 Å and 3 Na (1 at 3.20 and 2 at 3.23 Å)"}, "lowest_mixture_of_other_formulas": [{"formula": "NaSmTe2", "space_group": "R-3m", "share_of_atoms": 0.5, "formation_energy_eV_per_atom": -1.58, "structure_is_from": "the Materials Project"}, {"formula": "NaYTe2", "space_group": "R-3m", "share_of_atoms": 0.5, "formation_energy_eV_per_atom": -1.577, "structure_is_by_analogy": true}], "energy_above_that_mixture_meV_per_atom": 1}, "structure": {"cell": {"a": 7.672, "b": 4.432, "c": 7.859, "beta": 109}, "sites": [["Na", "1a", 0, 0, 0], ["Na", "1e", 0.5, 0.5, 0], ["Sm", "1f", 0, 0.5, 0.5], ["Y", "1g", 0.5, 0, 0.5], ["Te", "2m", 0.25, 0, 0.7391], ["Te", "2n", 0.258, 0.5, 0.2631]], "relaxed_in": "r²SCAN+rVV10", "before_relaxation": {"source": "a calculated one from the Alexandria database", "space_group": "P2/m", "cell": {"a": 7.733, "b": 4.466, "c": 8.004, "beta": 108.81}, "sites": [["Na", "1a", 0, 0, 0], ["Na", "1e", 0.5, 0.5, 0], ["Sm", "1f", 0, 0.5, 0.5], ["Y", "1g", 0.5, 0, 0.5], ["Te", "2m", 0.2492, 0, 0.7355], ["Te", "2n", 0.2594, 0.5, 0.2666]]}}, "notes_on_the_results": {"notes": ["Through its 6 Te, Na1 shares edges with 6 Na, 4 Sm and 2 Y, and corners with 6 Y. Through its 6 Te, Na2 shares edges with 6 Na, 2 Sm and 4 Y, and corners with 6 Sm. Through its 6 Te, Sm shares edges with 6 Na, 2 Sm and 4 Y, and corners with 6 Na. Through its 6 Te, Y shares edges with 6 Na, 4 Sm and 2 Y, and corners with 6 Na.", "No moments survive from a start with parallel spins.", "The band gap is direct, at Γ. The conduction bands are as low at the zone-boundary point k = (0.5, 0.5, −0.5), to within 0.01 eV. Here k is in the reciprocal axes of the conventional cell.", "In VASP's r²SCAN, the gap with spin–orbit coupling is 1.14 eV, against 1.44 eV without it. Its band edges weren't searched for again with spin–orbit coupling, so its gap with that may be too wide."], "on_the_method": {"known_error": "On compounds with a large volume per atom in our tests, it missed measured formation enthalpies by 0.06 eV per atom and volumes by 1.7% on average. Its competing phases and elements may have used any of our builds. Put on one zero, their energies agreed within 0.13 meV per atom in nine of ten, but about one magnetic run in fifty ended in another state."}}, "run_times": {"relaxation_and_ground_state": ["The learned potential PET-OMat, first guess at the structure, which DFT may not use (8 atoms): 12 s on 4 vCPUs (AMD EPYC).", "Our DFT code, r²SCAN+rVV10 single point, 2 runs (8 atoms): 17 s (36 k-points, spin-polarised) and 26 s (144 k-points) on 4 vCPUs (Intel Xeon).", "Our DFT code, r²SCAN+rVV10 relaxation (8 atoms, 36 k-points, 5 steps): 30 s on 4 vCPUs (Intel Xeon).", "Our DFT code, r²SCAN+rVV10 single point with band energies (8 atoms, 36 k-points, bands at 94 k-points): 9 s on 16 vCPUs (Intel Xeon).", "Our DFT code, r²SCAN+rVV10 single point with band energies (8 atoms, 36 k-points, bands at 25 k-points): 15 s on 4 vCPUs (Intel Xeon)."]}}